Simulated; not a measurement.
{"formula": "RbK3(O2)3", "space_group": "R-3c", "property": "orbital make-up of the electronic states", "method": {"name": "r²SCAN, with Löwdin's projections of the states", "program": "our DFT code", "known_error": "In our tests on 61 crystals, our DFT code and VASP agreed within 0.05 eV on a centre and 1 point on a share nine times in ten, but another choice of orbitals often changes a share by 10 to 60% of itself, and typically moves a centre by 0.1 eV, or by 0.3 for an early metal's d and 0.7 for a metal's p."}, "notes": ["Our DFT code projects the states on free atoms' orbitals, made orthogonal by Löwdin's method, and our own script averages over energy, so counts and shares are approximate.", "A shell's centre is the mean energy of the middle 80% of its filled states, over all its element's atoms, and its marks are the means around their 10% and 90% points. Its count includes its share of the bonds, so a formally empty shell has one too.", "What a shell has below the lowest energy that is counted, as in the 2s bands of N, O and F, is left out, so its count can be short.", "Energies are from the Fermi level, and states are counted down to −12 eV, or −17 for Rb 4p and K 3p. A shell may have gaps between its marks, so its centre is a mean and needn't be a level. Weight in a distant band can pull a mark far out, and the centre too.", "Densities of states are of both spins, and are converged to about 5%, except beside narrow peaks and in dips. Those at the Fermi level are averaged over about 0.1 eV, so beside a steep edge they take in its tail.", "The empty d shells of Rb and K aren't projected on, though those of Ca, Sr and Ba are. So the other atoms' figures take in part of that weight, and can read up to about a fifth higher than they would beside one of those three.", "The rest of the states lies in shells that aren't named, such as most elements' outer s, or in no orbital, as between the atoms. Most metals' empty p shells aren't projected on, so their neighbours' counts and shares take in part of that weight.", "These states are calculated without spin–orbit coupling, which would split Rb 4p.", "The remaining notes are on the crystal's structure and ground state.", "r²SCAN can give a metal moments that are too large, or that the real one lacks, and can choose the wrong order."], "caution": "The crystal's structure or ground state is in some doubt; see the notes after the results.", "values": {"filled_shells": {"Rb 4p": {"electrons_per_atom": 6.0, "centre_eV": -11.21, "lower_mark_eV": -11.4, "upper_mark_eV": -11.1}, "K 3p": {"electrons_per_atom": 6.0, "centre_eV": -13.72, "lower_mark_eV": -13.9, "upper_mark_eV": -13.5}, "O 2p": {"electrons_per_atom": 4.4, "centre_eV": -4.15, "lower_mark_eV": -6.6, "upper_mark_eV": -0.6}}, "states_at_the_fermi_level_per_eV_per_atom": 0.91, "mean_states_per_eV_per_atom_in_ranges_from_the_fermi_level": {"−1.5 to 0 eV": 0.52, "−0.3 to 0 eV": 0.32, "0 to 0.3 eV": 0.68, "0 to 1.5 eV": 0.14}, "shares_at_the_fermi_level_percent": {"O 2p": 95, "the rest": 5}, "states_at_the_fermi_level_per_eV_per_atom_of_its_element": {"O 2p": 1.45}}, "structure": {"cell": {"a": 13.235, "c": 7.859}, "sites": [["Rb", "6b", 0, 0, 0], ["K", "18e", 0.4802, 0, 0.25], ["O", "36f", 0.032, 0.2048, 0.3243]], "relaxed_in": "r²SCAN", "starting_structure": "a calculated one from the Alexandria database"}, "ground_state": {"method": "r²SCAN", "program": "our DFT code", "energy_above_hull_meV_per_atom": 41, "magnetic_order": "ferromagnetic", "kind_of_order_is_decided_in_this_method": false}, "notes_on_the_results": {"notes": ["Within 1.5 eV of the Fermi level the density of states, per eV and atom and averaged over about 0.1 eV, is highest (1.22) at −0.80 eV. It stays above half of that from −1.13 to −0.63 eV. Within 1.5 eV of the Fermi level it is lowest (0.000) at the upper end of that range.", "The remaining notes are on the crystal's structure and ground state.", "Started from a learned potential's guess instead, DFT relaxes the crystal into another form, with space group C2/c and 19.17 Å³ per atom, which is 15 meV per atom lower, and which the energy above the hull doesn't count.", "The magnetic order is undecided, since the lowest states are too close to rank with confidence.", "The crystal's O₂ or O₃ groups have unpaired electrons, which r²SCAN spreads into a band. The superoxides of K, Rb and Cs are really insulators (Kováčik et al., 2012, arXiv:1206.1423), and this crystal may well be one too."]}, "run_times": {"this_property": ["Our DFT code, r²SCAN single point with density of states (20 atoms, 6×6×6 k-mesh, 10×10×10 k-mesh for the density of states, spin-polarised): 1.9 min on 16 vCPUs (Intel Xeon)."]}}